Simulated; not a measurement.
{"formula": "Pt3Ge2Si2", "space_group": "C2/m", "property": "relaxed structure and formation energy", "method": {"name": "r²SCAN", "program": "our DFT code", "known_error": "On alloys and other crystals with few anions or none in our tests, it missed measured formation enthalpies by 0.05 eV per atom and volumes by 1.5% on average. Its competing phases and elements may have used any of our builds. Put on one zero, their energies agreed within 0.13 meV per atom in nine of ten, but about one magnetic run in fifty ended in another state."}, "notes": ["A learned potential took the relaxation's first steps, and DFT finished it. No distortion of lower symmetry was looked for, except any that an order of spins or orbitals brings, so the crystal may be unstable against one.", "The values with spin–orbit coupling rest on a further run, with no atom moved. All the others leave it out. In our tests on six compounds, our DFT code and VASP differed by 0.01 eV per atom on average in the coupling's effect on the formation energy.", "The hull is built from a list of measured and predicted phases of these elements, in the same method. Most of those were relaxed by a learned potential and then loosely by DFT, which in a few left the potential's cell as it was.", "In our tests the cohesive energies of 22 transition metals missed by 0.4 eV per atom on average, and a compound carries its elements' errors in proportion.", "The states at the Fermi level are averaged over about 0.1 eV.", "A label such as Pt1 counts that element's sites, in the structure's order.", "The formation energy is relative to fcc Pt, diamond Ge and diamond Si.", "Our list of phases has no other structure of this formula, so none was compared."], "structure": {"cell": {"a": 12.292, "b": 3.781, "c": 5.123, "beta": 102.46}, "sites": [["Pt", "2a", 0, 0, 0], ["Pt", "4i", 0.1975, 0, 0.7856], ["Ge", "4i", 0.4483, 0, 0.2722], ["Si", "4i", 0.1877, 0, 0.3088]], "relaxed_in": "r²SCAN", "before_relaxation": {"source": "a calculated one from the Alexandria database", "space_group": "C2/m", "cell": {"a": 12.367, "b": 3.829, "c": 5.154, "beta": 102.61}, "sites": [["Pt", "2a", 0, 0, 0], ["Pt", "4i", 0.199, 0, 0.7865], ["Ge", "4i", 0.4471, 0, 0.2705], ["Si", "4i", 0.187, 0, 0.3089]]}}, "values": {"formation_energy_eV_per_atom": -0.473, "energy_above_hull_meV_per_atom": 67, "cohesive_energy_eV_per_atom": 5.35, "band_gap_eV": 0.0, "states_at_fermi_level_per_eV_per_atom": 0.25, "unenhanced_sommerfeld_coefficient_mJ_per_K2_per_mol_of_atoms": 0.58, "density_g_per_cm3": 11.24, "volume_Å3_per_atom": 16.61, "magnetic_order": "none", "formation_energy_with_spin_orbit_eV_per_atom": -0.454, "band_gap_with_spin_orbit_eV": 0.0, "states_at_fermi_level_with_spin_orbit_per_eV_per_atom": 0.25, "dimensions_of_bonding": 3, "is_polar": false, "nearest_neighbours_Å": {"Ge–Ge": 2.41, "Pt–Si": 2.42}, "neighbours": {"Pt1": "2 Si at 2.50 Å, 4 Ge at 2.51 Å and 2 Pt at 2.87 Å", "Pt2": "4 Si (1 at 2.42, 2 at 2.47 and 1 at 2.71 Å), 2 Ge at 2.58 Å and 3 Pt (1 at 2.87 and 2 at 2.97 Å)", "Ge": "1 Ge at 2.41 Å and 4 Pt (2 at 2.51 and 2 at 2.58 Å)", "Si": "5 Pt at 2.42 to 2.71 Å"}, "shortest_distances_of_other_pairs_Å": {"Si–Si": 2.91, "Ge–Si": 3.25}, "lowest_mixture_of_other_formulas": [{"formula": "PtSi", "space_group": "Pnma", "share_of_atoms": 0.571, "formation_energy_eV_per_atom": -0.69, "structure_is_from": "the Materials Project"}, {"formula": "Pt2Ge3", "space_group": "Pnma", "share_of_atoms": 0.357, "formation_energy_eV_per_atom": -0.408, "structure_is_from": "the Materials Project"}, {"formula": "Ge", "share_of_atoms": 0.071}], "energy_above_that_mixture_meV_per_atom": 67}, "notes_on_the_results": {"notes": ["No lower state came from starting with parallel spins."]}, "run_times": {"relaxation_and_ground_state": ["The learned potential PET-MAD, first guess at the structure, which DFT may not use (7 atoms): 11 s on 4 vCPUs (AMD EPYC).", "Our DFT code, r²SCAN single point, 4 runs (7 atoms): from 9 s (280 k-points, light settings) to 16 s (280 k-points, spin-polarised, light settings) on 4 vCPUs, summing to 51 s.", "Our DFT code, r²SCAN single point (7 atoms, 800 k-points): 9 s on 16 vCPUs (AMD EPYC).", "Our DFT code, r²SCAN relaxation (7 atoms, 336 k-points, 6 steps): 17 s on 16 vCPUs (AMD EPYC).", "Our DFT code, r²SCAN single point with band energies (7 atoms, 392 k-points, bands at 516 k-points): 10 s on 16 vCPUs (AMD EPYC).", "Our DFT code, r²SCAN single point with density of states (7 atoms, 196 k-points, 1,568-point k-mesh for the density of states): 9 s on 16 vCPUs (AMD EPYC).", "Our DFT code, r²SCAN+SOC single point with density of states (7 atoms, 196 k-points, 1,568-point k-mesh for the density of states): 28 s on 16 vCPUs (AMD EPYC).", "Together these used 24 vCPU-minutes."]}}